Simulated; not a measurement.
{"formula": "Ba3Rh2Zn4", "space_group": "C2/m", "property": "plasma frequency and Fermi velocity", "method": {"name": "r²SCAN", "program": "The DFT code and BoltzTraP2 26.3.1", "known_error": "In our tests on 28 metals, its plasma frequencies missed the measured ones by 13% in the median and were mostly too high, most of all in the magnets Fe and FeSn, at 1.7 and 2.6 times the measured."}, "notes": ["BoltzTraP2 interpolated the bands from 1876 irreducible k-points. The sums over the Fermi surface are at 300 K, without spin–orbit coupling. The plasma frequency is Drude's, unscreened. All electrons are taken to have one mean free path λ, which isn't calculated. Correlations that make electrons heavier are left out."], "values": {"plasma_frequency_eV": 2.66, "rms_fermi_velocity_1e5_m_per_s": 3.62, "resistivity_times_mean_free_path_1e-16_ohm_m2": 27.0, "lowest_plasma_frequency_eV": 2.27, "highest_plasma_frequency_eV": 2.89, "resistivity_times_mean_free_path_along_best_axis_1e-16_ohm_m2": 23.8, "resistivity_times_mean_free_path_along_worst_axis_1e-16_ohm_m2": 35.2}, "structure": {"cell": {"a": 11.93, "b": 4.412, "c": 9.523, "beta": 110.74}, "sites": [["Ba", "2a", 0, 0, 0], ["Ba", "4i", 0.3889, 0, 0.3141], ["Rh", "4i", 0.3202, 0, 0.6941], ["Zn", "4i", 0.1622, 0, 0.4261], ["Zn", "4i", 0.274, 0, 0.9294]], "relaxed_in": "r²SCAN", "starting_structure": "a calculated one from the Alexandria database"}, "ground_state": {"method": "r²SCAN", "program": "dft", "energy_above_hull_meV_per_atom": 93, "magnetic_order": "none"}, "notes_on_the_results": {"notes": ["The plasma frequency is 2.89 eV along b, 2.78 at 19° from [10−1] and 2.27 at 5° from [101], with a root mean square of 2.66. On their own k-mesh, these sums have 0.54 states per eV and atom at the Fermi level.", "The resistivity times λ is 23.8 × 10⁻¹⁶ Ω m² along b, 24.6 at 14° from [10−1] and 35.2 along [101], with a harmonic mean of 27.0."]}, "run_times": {"this_property": ["r²SCAN single point with band energies, 7 runs (9 atoms, 240 k-points): from 20 s (bands at 112 k-points) to 72 s (bands at 1,876 k-points) on 16 vCPUs (Intel Xeon), summing to 4.2 min.", "BoltzTraP2, band interpolation and Boltzmann transport, 4 runs (9 atoms, 5 bands): from 3 s (262 irreducible k-points) to 17 s (1,876 irreducible k-points) on 4 vCPUs (AMD EPYC), summing to 29 s.", "Together these used 69 vCPU-minutes."]}}